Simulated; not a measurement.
{"formula": "CaCuF5", "space_group": "C2/c", "property": "Bader charges", "method": {"name": "r²SCAN, with Bader's analysis of the density", "program": "our DFT code", "known_error": "In our tests on over 100 crystals, our DFT code's and VASP's mean charges of an element differed by 0.01 e in the median, and by about 0.3 e at most, in perchlorates, where our DFT code's match a calculation with all the electrons."}, "notes": ["Sites are numbered by element in the order of the structure's list, and are given only where an element's atoms differ by 0.05 e or more.", "A Bader charge is not an oxidation state: in a salt it's usually smaller, and in an alloy it also counts how the atoms share the space.", "Our own script averages the atoms' charges, and gives any maximum of the density on a bond between two like atoms of a non-metal or metalloid to those atoms.", "The remaining notes are on the crystal's structure and ground state.", "r²SCAN can choose the wrong magnetic order, or give one to a crystal that really has none."], "caution": "The crystal's structure or ground state is in some doubt; see the notes after the results.", "values": {"mean_charges_e": {"Ca": 1.71, "Cu": 1.79, "F": -0.7}, "charges_of_unlike_sites_e": {"F1": -0.66, "F2": -0.72, "F3": -0.7}, "mean_basin_volumes_Å3": {"Ca": 11.6, "Cu": 7.0, "F": 15.4}}, "structure": {"cell": {"a": 8.902, "b": 6.374, "c": 7.491, "beta": 114.99}, "sites": [["Ca", "4e", 0, 0.454, 0.25], ["Cu", "4a", 0, 0, 0], ["F", "4e", 0, 0.0663, 0.25], ["F", "8f", 0.0132, 0.293, 0.9747], ["F", "8f", 0.2278, 0.0221, 0.6173]], "relaxed_in": "r²SCAN", "starting_structure": "a calculated one from the Materials Project"}, "ground_state": {"method": "r²SCAN", "program": "our DFT code", "energy_above_hull_meV_per_atom": 9, "magnetic_order": "antiferromagnetic"}, "notes_on_the_results": {"notes": ["The remaining notes are on the crystal's structure and ground state.", "Without a U, the gap in r²SCAN of a compound with moments on an open d shell can be several times too narrow."]}, "run_times": {"this_property": ["Our DFT code, r²SCAN single point with Bader charges (28 atoms, 120 k-points, spin-polarised): 53 s on 16 vCPUs (AMD EPYC)."]}}